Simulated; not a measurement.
{"formula": "Cs2HgSn3Se8", "space_group": "P2_12_12_1", "property": "relaxed structure and ground state", "method": {"name": "PBE0", "program": "dft", "in_general": "The crystal is relaxed with density functional theory in a plane-wave PAW code, using PBE0, a hybrid functional with a quarter of exact exchange, with spin. DFT starts from a learned potential's guess (PET-MAD or PET-OMat) where that lies near the starting structure, and from the starting structure too where the guess goes far. A few collinear magnetic orders are tried wherever a moment survives, and the relaxation keeps the starting symmetry unless such an order lowers it. All this is at 0 K, for perfectly ordered crystals, without zero-point energy, spin–orbit coupling, a Hubbard U or long-range dispersion forces. Here r²SCAN relaxes each crystal first and searches its magnetic orders. PBE0 then relaxes it again on a coarser k-mesh, and its energy is corrected to the usual mesh by the change that r²SCAN shows between the two. In HSE06, where we tested it, that leaves an error of about 2 meV per atom in an insulator, and up to 20 in a metal. Where both functionals give a crystal no moments and a gap of over 0.15 eV, and r²SCAN shows that the coarser mesh displaces its structure, that is corrected in the same way.", "caveats": ["Here k is in the reciprocal axes of the conventional cell. PBE0 is meant for wide gaps. In our tests, those that it put under 5 eV were 0.5 eV too wide on average, though ZnO's and AgCl's were a little too narrow."]}, "values": {"volume_Å3_per_atom": 36.95, "density_g_per_cm3": 4.67, "formation_energy_eV_per_atom": -0.715, "band_gap_eV": 2.85, "least_direct_gap_eV": 2.85, "magnetic_order": "none"}, "structure": {"cell": {"a": 8.106, "b": 13.59, "c": 18.785}, "sites": [["Cs", "4a", 0.2334, 0.2061, 0.158], ["Cs", "4a", 0.2471, 0.1292, 0.5514], ["Hg", "4a", 0.0216, 1.0029, 0.3478], ["Sn", "4a", 0.0168, 0.4767, 0.6526], ["Sn", "4a", 0.2307, 0.4396, 0.9841], ["Sn", "4a", 0.2328, 0.4496, 0.3211], ["Se", "4a", -0.0023, 0.1017, 0.9511], ["Se", "4a", -0.0004, 0.0975, 0.7413], ["Se", "4a", 0.0264, 0.8869, 0.2319], ["Se", "4a", 0.0312, 0.8829, 0.4616], ["Se", "4a", 0.2319, 0.628, 0.1558], ["Se", "4a", 0.2352, 0.6215, 0.9477], ["Se", "4a", 0.2308, 0.8676, 0.8508], ["Se", "4a", 0.2381, 0.6311, 0.3582]], "relaxed_in": "PBE0", "starting_structure": "a measured one from the Crystallography Open Database", "before_relaxation": {"space_group": "P2_12_12_1", "cell": {"a": 7.92, "b": 12.666, "c": 18.538}, "sites": [["Cs", "4a", 0.2402, 0.1832, 0.1584], ["Cs", "4a", 0.2488, 0.1242, 0.5498], ["Hg", "4a", 0.0189, 0.9973, 0.3472], ["Sn", "4a", 0.01, 0.4798, 0.6531], ["Sn", "4a", 0.2326, 0.4255, 0.9847], ["Sn", "4a", 0.2382, 0.4464, 0.3223], ["Se", "4a", 0.0059, 0.1164, 0.9496], ["Se", "4a", 0.0127, 0.1059, 0.7381], ["Se", "4a", 0.027, 0.8781, 0.2291], ["Se", "4a", 0.0354, 0.8682, 0.4592], ["Se", "4a", 0.2345, 0.6315, 0.1593], ["Se", "4a", 0.2362, 0.6218, 0.9526], ["Se", "4a", 0.2376, 0.8602, 0.8518], ["Se", "4a", 0.2431, 0.6429, 0.3557]]}}, "measured": ["Measured at an unlisted temperature: a = 7.920 Å, b = 12.666 Å and c = 18.538 Å (Morris et al., Chemistry of Materials, 2013; COD 4001815). The relaxed volume is 11.3% larger. In the measured cell, the relaxed fractional coordinates put every atom within 0.30 Å of its measured place. One Cs atom's nearest Cs in the measured crystal lies at 4.38 Å, and in the relaxed one those two lie 4.98 Å apart. Either the calculation or the measurement may be at fault, since published coordinates are often much less sure than the cell."], "notes_on_the_results": {"notes": ["Relaxed Cs₂HgSn₃Se₈: space group P2_12_12_1, 56 atoms in the primitive cell, 36.95 Å³ per atom, 4.67 g/cm³", "Neighbours: Cs1 has 8 Se at 3.77 to 4.41 Å [1 more Se at 4.56 Å]. Cs2 has 9 Se at 3.77 to 4.20 Å. Hg has 4 Se (2 at 2.67 and 2 at 2.69 Å) [HgSe₄ tetrahedron, angles 99 to 115°]. Sn1, Sn2 and Sn3 have 4 Se at 2.48 to 2.59 Å [SnSe₄ tetrahedron, angles 96 to 118°]. Se1, Se2 and Se8 have 2 Sn at 2.54 to 2.59 Å (84 to 100° apart) and 2 Cs at 3.92 to 4.41 Å. Se3 and Se7 have 1 Sn at 2.48 to 2.50 Å, 1 Hg at 2.67 to 2.69 Å (Sn–Se–Hg 96 to 102°) and 2 Cs at 3.77 to 3.86 Å. Se4 has 1 Sn at 2.48 Å, 1 Hg at 2.69 Å (Sn–Se–Hg 97°) and 3 Cs (1 at 3.93, 1 at 4.14 and 1 at 4.33 Å). Se5 has 1 Sn at 2.49 Å, 1 Hg at 2.67 Å (Sn–Se–Hg 105°) and 1 Cs at 3.84 Å. Se6 has 2 Sn at 2.57 and 2.58 Å (83° apart) and 3 Cs (2 at 3.91 and 1 at 4.20 Å). The shortest Sn–Sn distance is 3.42 Å and Hg–Sn 3.85 Å.", "Formation energy: −0.715 eV per atom, from bcc Cs (space group Im-3m), bcc Hg (space group Im-3m; PBE0 puts this form 18 meV per atom lower than α-Hg), grey Sn (space group Fd-3m) and trigonal Se (space group P3_121).", "Magnetism: no moments.", "r²SCAN had relaxed the crystal to 35.41 Å³ per atom.", "Band gap (PBE0): 2.85 eV, direct, at Γ. The valence bands are as high at a point near k = (0.4, 0.11, 0), to within 0.01 eV. On this structure r²SCAN's gap is 1.69 eV, and direct. Here k is in the reciprocal axes of the conventional cell. PBE0 is meant for wide gaps. In our tests, those that it put under 5 eV were 0.5 eV too wide on average, though ZnO's and AgCl's were a little too narrow."]}, "run_times": {"this_calculation": ["The learned potential PET-MAD, first guess at the structure, which DFT may not use (56 atoms): 12 s on 4 vCPUs (AMD EPYC).", "r²SCAN single point, 3 runs (56 atoms): from 52 s (6 k-points, spin-polarised) to 1.8 min (24 k-points) on 16 vCPUs (AMD EPYC), summing to 4.1 min.", "r²SCAN single point, 2 runs (56 atoms, 2 k-points): 27 to 28 s each on 4 vCPUs (AMD EPYC).", "r²SCAN relaxation, 5 runs (56 atoms): from 42 s (6 k-points, 2 steps) to 6.0 min (24 k-points, 7 steps) on 16 vCPUs, summing to 10 min.", "PBE0 relaxation (56 atoms, 2 k-points, 8 steps): 3.5 min on 32 vCPUs (Intel Xeon).", "PBE0 single point (56 atoms, 2 k-points): 52 s on 32 vCPUs (AMD EPYC).", "r²SCAN single point with band energies, 2 runs (56 atoms, 6 k-points): 3.0 min (bands at 28 k-points) and 5.0 min (bands at 69 k-points) on 16 vCPUs.", "PBE0 single point with band energies (56 atoms, 4 k-points, bands at 1 k-point): 4.5 min on 32 vCPUs (AMD EPYC).", "Together these used 11 vCPU-hours."]}}